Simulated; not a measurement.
{"formula": "Ti5Si3", "space_group": "P6_3/mcm", "property": "the elastic constants, and the bulk, shear and Young's moduli, in a hybrid", "method": {"name": "small strains in a hybrid, starting from the crystal as relaxed in PBE0", "program": "dft", "run_in": "PBE0", "as_run": ["The DFT code strained the relaxed crystal in PBE0. Its stresses are corrected for a coarse k-mesh by runs of r²SCAN. r²SCAN has next to no gap there, so that correction is rough. With unscreened exchange a metal's shear constants may be further off."], "in_general": "The crystal is strained slightly along each independent direction, in the hybrid that relaxed it and its own magnetic order. Each cell's atoms are relaxed on a coarse k-mesh, and r²SCAN's change of stress on a fine one corrects for that, except in a magnetic or correlated insulator, or where a strain nearly closes r²SCAN's gap. The moduli are Hill's means at 0 K. The DFT code relaxes the crystal and each strained cell's atoms, and gives the stresses. Our own scripts combine them and fit the constants.", "caveats": ["Those differ slightly, which adds to the error of any difference between the runs, and can by itself fail a check."]}, "caution": "Some of these results are doubtful; see the notes after them.", "values": {"bulk_modulus_in_GPa": 159, "shear_modulus_in_GPa": 111, "Young's_modulus_in_GPa": 270}, "structure": {"cell": {"a": 7.406, "c": 5.09}, "sites": [["Ti", "4d", "1/3", "2/3", 0], ["Ti", "6g", 0.2505, 0, 0.25], ["Si", "6g", 0.6078, 0, 0.25]], "relaxed_in": "PBE0", "starting_structure": "a measured one from the Crystallography Open Database"}, "notes_on_the_results": {"notes": ["The DFT code strained the relaxed crystal in PBE0. Its stresses are corrected for a coarse k-mesh by runs of r²SCAN. r²SCAN has next to no gap there, so that correction is rough. With unscreened exchange a metal's shear constants may be further off.", "Elastic constants in GPa (atoms relaxed under strains of about 2%, x along a and y in the plane of a and b): C₁₁ = 319, C₁₂ = 129, C₁₃ = 56.0, C₃₃ = 320, C₄₄ = 114.", "A polycrystal, by Hill's mean: bulk modulus 159 GPa, shear modulus 111 GPa, Young's modulus 270 GPa, Poisson's ratio 0.22.", "With 80 k-points on the coarse mesh in place of 45, the bulk and shear moduli are 159 and 114 GPa, and single strains' stiffnesses move by up to 6%.", "Held at the hybrid's lattice and not its own, and with its atoms relaxed, r²SCAN gives a bulk modulus of 157 GPa and a shear modulus of 106 GPa."], "on_the_method": {"caveats": ["With 80 k-points on the coarse mesh in place of 45, the bulk and shear moduli are 159 and 114 GPa, and single strains' stiffnesses move by up to 6%."]}}, "run_times": {"this_calculation": ["r²SCAN relaxation in a fixed cell for the elastic constants, 5 runs (16 atoms, 768 k-points): from 38 s (4 steps) to 2.6 min (5 steps) on 16 vCPUs, summing to 7.7 min.", "PBE0 relaxation in a fixed cell for the elastic constants, 4 runs (16 atoms, 45 k-points): from 2.3 min (4 steps) to 8.2 min (5 steps) on 16 vCPUs, summing to 22 min.", "r²SCAN single point for the elastic constants, 8 runs (16 atoms): from 6 s to 13 s (both of those: 80 k-points) on 4 vCPUs, summing to 69 s.", "r²SCAN single point for the elastic constants, 4 runs (16 atoms, 768 k-points): 4 to 16 s each on 16 vCPUs (AMD EPYC), summing to 44 s.", "PBE0 single point for the elastic constants, 4 runs (16 atoms, 80 k-points): 79 s to 3.2 min each on 16 vCPUs, summing to 7.8 min.", "Together these used 10 vCPU-hours."]}}